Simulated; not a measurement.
{"formula": "K3Pu2O7", "space_group": "I4/mmm", "property": "band gap", "method": {"name": "HSE06, without phonons or spin–orbit coupling", "program": "dft", "known_error": "In our tests HSE06 left no gap in two magnets that are measured to have one of about 1 eV or more."}, "notes": ["The calculation keeps the crystal's symmetry, so it could miss a gap that needs orbitals or charges to order, or atoms to pair.", "The remaining notes are on the crystal's structure and ground state.", "A partly filled 5f shell has several states in r²SCAN, and a calculation can end in one that is up to 0.1 eV per atom above the lowest, with another gap and another ranking of the magnetic orders.", "r²SCAN can give a metal moments that are too large, or that the real one lacks, and can choose the wrong order."], "caution": "The crystal's structure or ground state is in some doubt; see the notes after the results.", "values": {"band_gap_eV": 0.0}, "structure": {"cell": {"a": 4.282, "c": 21.581}, "sites": [["K", "2a", 0, 0, 0], ["K", "4e", 0, 0, 0.1885], ["Pu", "4e", 0, 0, 0.4027], ["O", "2b", 0, 0, 0.5], ["O", "4e", 0, 0, 0.3133], ["O", "8g", 0, 0.5, 0.0957]], "relaxed_in": "r²SCAN", "starting_structure": "a calculated one from the Alexandria database"}, "ground_state": {"method": "r²SCAN", "program": "dft", "energy_above_hull_meV_per_atom": 49, "band_gap_eV": 0.0, "band_gap_with_spin_orbit_eV": 0.0, "magnetic_order": "antiferromagnetic"}, "notes_on_the_results": {"notes": ["The remaining notes are on the crystal's structure and ground state.", "The ground state's moments on plutonium are the spins alone, without the orbital moments that spin–orbit coupling brings. The real moments on plutonium, and their order, may be quite different, or they may vanish.", "A distortion to a lower symmetry strains the crystal by up to 0.2% and shifts atoms by up to 0.02 Å, which is averaged out in the structure that is given.", "r²SCAN puts the filled 5f levels of plutonium too high and the empty ones too low, which can close a gap. Such salts are usually insulators, so the real crystal may well have a gap."]}, "run_times": {"this_property": ["HSE06 single point with band energies, 3 runs (12 atoms, 100 k-points, bands at 7 k-points, spin-polarised): 11 to 14 min each on 16 vCPUs (Intel Xeon), summing to 38 min.", "PBEsol+U single point, 3 runs (12 atoms, 20 k-points, spin-polarised): 18 to 40 s each on 4 vCPUs (Intel Xeon), summing to 90 s.", "PBEsol+U search for the lowest filling of the orbitals (12 atoms, 20 k-points, spin-polarised, light settings): 3.5 min on 4 vCPUs (Intel Xeon).", "HSE06 single point with band energies, with its SCF unconverged, 2 runs (12 atoms, 100 k-points, bands at 7 k-points, spin-polarised): 2.9 to 3.6 min each on 16 vCPUs (Intel Xeon).", "Together these used 12 vCPU-hours."]}}